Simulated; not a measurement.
{"formula": "CaMnGe2O6", "space_group": "C2/c", "property": "band gap", "method": {"name": "HSE06, without phonons or spin–orbit coupling", "program": "dft", "known_error": "In our tests on eight chalcogenides of divalent manganese, HSE06 missed the measured gap by 0.3 eV on average, and was about 1 eV too narrow in the one oxide."}, "notes": ["Excitations within a partly filled d shell can absorb light far below this gap.", "Coordinates of k are in the reciprocal axes of the conventional cell.", "The remaining notes are on the crystal's structure and ground state.", "r²SCAN+U can choose the wrong magnetic order, or give one to a crystal that really has none."], "structure": {"cell": {"a": 10.289, "b": 9.114, "c": 5.471, "beta": 104.27}, "sites": [["Ca", "4e", 0, 0.1942, 0.25], ["Mn", "4e", 0, 0.5919, 0.25], ["Ge", "8f", 0.2139, 0.0976, 0.7666], ["O", "8f", 0.1131, 0.4038, 0.1426], ["O", "8f", 0.134, 0.2566, 0.6477], ["O", "8f", 0.1432, 0.0323, 0.0166]], "relaxed_in": "r²SCAN+U (U = 1.7 eV on Mn)", "starting_structure": "a calculated one from the Materials Project"}, "values": {"band_gap_eV": 2.91, "gap_type": "indirect", "valence_top_at": "zone-boundary point k = (1, 0, 0)", "conduction_bottom_at": "Γ", "least_direct_gap_eV": 3.18, "least_direct_gap_at": "Γ", "sizes_of_the_largest_moments_within_atomic_spheres_μB": {"Mn": 4.22}}, "measured": ["Measured: band gap 3.44 eV (powder, diffuse reflectance).", "Measured: ordered moment 4.44 μB (for Mn, 1.4 K, neutron powder diffraction).", "Measured: ordered moment 4.17 μB (for Mn, 2 K, neutron powder diffraction)."], "ground_state": {"method": "r²SCAN+U", "program": "dft", "energy_above_hull_meV_per_atom": 0, "band_gap_eV": 1.96, "magnetic_order": "antiferromagnetic"}, "run_times": {"this_property": ["HSE06 single point with band energies (20 atoms, 36 k-points, bands at 1 k-point, spin-polarised): 3.4 min on 16 vCPUs (Intel Xeon)."]}}